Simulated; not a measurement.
{"formula": "CsNaBe2F6", "space_group": "C2/c", "property": "band gap", "method": {"name": "HSE06, without phonons or spin–orbit coupling, but for the values that name the coupling", "program": "dft"}, "structure": {"cell": {"a": 10.218, "b": 10.611, "c": 5.25, "beta": 99.01}, "sites": [["Cs", "4e", 0, 0.1934, 0.25], ["Na", "4e", 0, 0.6, 0.25], ["Be", "8f", 0.2252, 0.0764, 0.8121], ["F", "8f", 0.1245, 0.4323, 0.1387], ["F", "8f", 0.1593, 0.2039, 0.7759], ["F", "8f", 0.1747, 0.004, 0.0502]], "relaxed_in": "r²SCAN", "starting_structure": "a calculated one from the Alexandria database"}, "values": {"band_gap_eV": 9.08, "gap_type": "direct", "valence_top_at": "Γ", "conduction_bottom_at": "Γ", "least_direct_gap_eV": 9.08, "band_gap_with_spin_orbit_eV": 9.07}, "ground_state": {"method": "r²SCAN", "program": "dft", "energy_above_hull_meV_per_atom": 35, "band_gap_eV": 7.75, "magnetic_order": "none"}, "notes_on_the_results": {"notes": ["The gap with spin–orbit coupling is HSE06's, less the 0.01 eV that the coupling takes from the gap in r²SCAN on this structure."], "on_the_method": {"known_error": "In our tests on 19 halides to which it gave over 6 eV, HSE06 was 2 eV narrower than the measured gap on average."}}, "run_times": {"this_property": ["HSE06 single point with band energies (20 atoms, 24 k-points, bands at 3 k-points): 8 s on 16 vCPUs (AMD EPYC).", "r²SCAN+SOC single point with band energies (20 atoms, 36 k-points, with a search for the band edges over many further k-points): 10 s on 16 vCPUs (Intel Xeon).", "Together these used 4.8 vCPU-minutes.", "Of these, the runs added for a study of the band edges with spin–orbit coupling (methods run: r²SCAN+SOC) used 2.7 vCPU-minutes.", "A calculation may also rest on runs that weren't added for it."]}}